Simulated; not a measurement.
{"formula": "KMnSn2Cl8", "space_group": "P-1", "property": "refractive index and optical absorption", "method": {"name": "r²SCAN+U+rVV10 by independent particles, moved to HSE06's gap, without excitons, local fields, phonons or spin–orbit coupling", "program": "dft", "known_error": "We have no test on magnets, and in our tests on 54 other crystals with direct gaps over 1.2 eV, it missed the refractive index measured below the gap by 3% on average."}, "notes": ["In a magnet one shift for all transitions is crude, and those within an ion's own shell, which colour many such crystals, are missing.", "The onsets share the error of HSE06's gap. In our tests on 44 magnetic insulators of 3d metals, HSE06 missed the measured gap, mostly an edge of absorption, by 0.7 eV on average, and was usually too wide.", "Coordinates of k are in the reciprocal axes of the conventional cell.", "The remaining notes are on the crystal's structure and ground state.", "In our tests on five chlorides and bromides, the gap in r²SCAN with a U was up to 1.5 eV too narrow.", "r²SCAN+U+rVV10 can choose the wrong magnetic order, or give one to a crystal that really has none."], "caution": "The crystal's structure or ground state is in some doubt; see the notes after the results.", "structure": {"cell": {"a": 6.486, "b": 6.311, "c": 8.209, "alpha": 87.25, "beta": 72.88, "gamma": 85.78}, "sites": [["K", "1a", 0, 0, 0], ["Mn", "1b", 0, 0, 0.5], ["Sn", "2i", 0.3831, 0.4582, 0.2651], ["Cl", "2i", 0.0796, 0.2874, 0.626], ["Cl", "2i", 0.2253, 0.7914, 0.6199], ["Cl", "2i", 0.2481, 0.5444, -0.0045], ["Cl", "2i", 0.3339, 0.0677, 0.2184]], "relaxed_in": "r²SCAN+U+rVV10 (U = 1.7 eV on Mn)", "starting_structure": "a calculated one from the Alexandria database"}, "values": {"refractive_index_at_long_wavelengths": 2.07, "electronic_permittivity": 4.3, "refractive_index_at_589_nm": 2.07, "refractive_index_at_589_nm_by_polarisation": {"at 20° from a": 1.87, "at 35° from c": 2.02, "at 20° from b": 2.3}, "birefringence_at_long_wavelengths": 0.255, "birefringence_at_589_nm": 0.435, "abbe_number": null, "onset_of_direct_absorption_at_1_per_μm_eV": 1.65, "onset_above_band_gap_eV": 0.15, "onset_of_direct_absorption_at_10_per_μm_eV": 2.52, "direct_absorption_at_589_nm_per_μm": 8.4, "efficiency_of_an_ideal_solar_cell_0.5_μm_thick_by_direct_absorption_percent": 26.1}, "ground_state": {"method": "r²SCAN+U+rVV10", "program": "dft", "energy_above_hull_meV_per_atom": 119, "magnetic_order": "ferromagnetic", "kind_of_order_is_decided_in_this_method": false}, "notes_on_the_results": {"notes": ["Every transition is moved up by 0.77 eV, which makes the least direct gap 1.62 eV, as in HSE06. The band gap in HSE06 is 1.50 eV, and without a phonon or the flip of a spin nothing is absorbed between the two.", "The transition across r²SCAN+U+rVV10's least direct gap, at a point near k = (−0.29, 0.49, 0.33), is weak: its Kane energy 2|p|²/m is 0.07 eV, as a mean over polarisations. The first transition at that point whose mean Kane energy is 1 eV or more lies 3.04 eV higher.", "Some polarisation reaches 1 per μm at 1.62 eV, and each has done so by 2.29 eV. But they don't all reach it at once until 2.46 eV.", "Up to 9 eV, the mean ε₂, smoothed by 0.1 eV, has peaks of 1.6 at 2.0 eV, 1.5 at 2.5 eV, 0.81 at 3.1 eV and 5.3 at 6.4 eV.", "Light of 589 nm lies above the direct gap, so the index there is the real part of a complex one, which we haven't tested and which can change fast with the wavelength. The mean index doesn't rise from 656 nm to 486, where it is 2.34 and 2.09, so it has no Abbe number.", "The mean indices, the absorption, its onsets and the efficiency are from n and k averaged over the three principal polarisations, whose permittivities are the eigenvalues of the complex tensor. The electronic permittivity is the mean of those eigenvalues in the static limit, and so needn't be the mean index squared. At 589 nm the three polarisations have indices of 1.93, 1.98 and 2.30, and coefficients 4πk/λ of 22, 1.6 and 1.0 per μm. The principal polarisations aren't all linear here, so their indices differ from those of linear ones, which give the birefringence. The onsets that are given for single polarisations are for linear ones, which needn't be these. Where the polarisations differ much, a real film or powder can be far from their mean, depending on its grains' size and orientation.", "Sunlight (AM1.5G) offers 29.0 mA/cm² above the band gap of 1.50 eV, of which a film 500 nm thick on a mirror, with no reflection at its front, absorbs 23.6 by direct transitions. With only the radiative loss of a perfect absorber with that gap, a film's efficiency would be 26.1%.", "The remaining notes are on the crystal's structure and ground state.", "The crystal's relaxation moved far from the starting structure.", "The magnetic order is undecided, since the lowest states are too close to rank with confidence.", "The gap depends on the order: in r²SCAN+U+rVV10 and on the same k-points, another state, with opposed spins and no net moment, has a gap that is 0.06 eV wider."]}, "run_times": {"this_property": ["HSE06 single point with band energies (12 atoms, 24 k-points, bands at 5 k-points, spin-polarised): 36 s on 16 vCPUs (Intel Xeon).", "r²SCAN+U+rVV10 single point with independent-particle optics (12 atoms, 120 k-points, 60-point k-mesh for the optics, 119 bands, k·p interpolation between the k-points, spin-polarised): 69 s on 16 vCPUs (Intel Xeon).", "r²SCAN+U+rVV10 single point with independent-particle optics (12 atoms, 120 k-points, 1 k-point for the optics, 24 empty bands, spin-polarised): 67 s on 16 vCPUs (Intel Xeon).", "Together these used 46 vCPU-minutes."]}}